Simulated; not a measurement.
{"formula": "BaTiGeO5", "space_group": "C2/c", "property": "orbital make-up of the electronic states", "method": {"name": "r²SCAN, with Löwdin's projections of the states", "program": "our DFT code", "known_error": "In our tests on 61 crystals, our DFT code and VASP agreed within 0.05 eV on a centre and 1 point on a share nine times in ten, but another choice of orbitals often changes a share by 10 to 60% of itself, and typically moves a centre by 0.1 eV, or by 0.3 for an early metal's d and 0.7 for a metal's p."}, "notes": ["Our DFT code projects the states on free atoms' orbitals, made orthogonal by Löwdin's method, and our own script averages over energy, so counts and shares are approximate.", "A shell's centre is the mean energy of the middle 80% of its filled states, over all its element's atoms, and its marks are the means around their 10% and 90% points. Its count includes its share of the bonds, so a formally empty shell has one too.", "What a shell has below the lowest energy that is counted, as in the 2s bands of N, O and F, is left out, so its count can be short.", "Energies are from the valence-band top, and states are counted down to −12 eV, or −17 for Ba 5p and Ge 4s. A shell may have gaps between its marks, so its centre is a mean and needn't be a level. Weight in a distant band can pull a mark far out, and the centre too.", "The shares of the highest filled and the lowest empty state are means over any states that are degenerate with them. Those within 0.3 eV can differ, since a flatter band nearby can outweigh that state.", "The rest of the states lies in shells that aren't named, such as most elements' outer s, or in no orbital, as between the atoms. Most metals' empty p shells aren't projected on, so their neighbours' counts and shares take in part of that weight.", "The empty d shell of Ba is projected on for the shares, and not for the counts.", "The d shell of Ba is wide enough to take in part of the neighbours' states, so its weight in the filled states can be too high.", "These states are calculated without spin–orbit coupling, which would split Ba 5p.", "The remaining notes are on the crystal's structure and ground state.", "In a wide-gap oxide of Ti, V, Nb, Ta, Mo or W, the gap in r²SCAN is typically 0 to 15% below the measured edge of absorption, by our tests."], "structure": {"cell": {"a": 6.971, "b": 9.321, "c": 7.29, "beta": 113.1}, "sites": [["Ba", "4e", 0, 0.3322, 0.25], ["Ti", "4a", 0, 0, 0], ["Ge", "4e", 0, 0.6919, 0.25], ["O", "4e", 0, 0.0511, 0.25], ["O", "8f", 0.0903, 0.1993, 0.6025], ["O", "8f", 0.1985, 0.4225, 0.9094]], "relaxed_in": "r²SCAN", "starting_structure": "a calculated one from the Alexandria database"}, "values": {"filled_shells": {"Ba 5p": {"electrons_per_atom": 5.9, "centre_eV": -9.68, "lower_mark_eV": -9.9, "upper_mark_eV": -7.6}, "Ti 3d": {"electrons_per_atom": 1.9, "centre_eV": -2.73, "lower_mark_eV": -4.6, "upper_mark_eV": -0.9}, "Ge 4s": {"electrons_per_atom": 0.5, "centre_eV": -6.72, "lower_mark_eV": -7.0, "upper_mark_eV": -6.3}, "Ge 4p": {"electrons_per_atom": 1.0, "centre_eV": -3.8, "lower_mark_eV": -4.7, "upper_mark_eV": -2.0}, "O 2p": {"electrons_per_atom": 5.1, "centre_eV": -1.95, "lower_mark_eV": -4.7, "upper_mark_eV": -0.3}}, "shares_within_0.3_eV_of_the_valence_band_top_percent": {"O 2p": 93, "Ti 3d": 2, "Ba 5d": 1, "the rest": 3}, "shares_within_0.3_eV_of_the_conduction_band_bottom_percent": {"Ti 3d": 85, "O 2p": 8, "Ge 4s": 2, "Ge 4p": 2, "Ba 5d": 1, "the rest": 3}, "shares_of_the_highest_filled_state_percent": {"O 2p": 94, "Ti 3d": 3, "Ba 5d": 1, "the rest": 2}, "shares_of_the_lowest_empty_state_percent": {"Ti 3d": 82, "O 2p": 7, "Ge 4s": 5, "Ba 5d": 1, "the rest": 5}}, "ground_state": {"method": "r²SCAN", "program": "our DFT code", "energy_above_hull_meV_per_atom": 33, "magnetic_order": "none"}, "notes_on_the_results": {"notes": ["The highest energy at which Ba 5p holds most of the states is −9.48 eV, and the next band begins 2.35 eV above that."]}, "run_times": {"this_property": ["Our DFT code, r²SCAN single point with density of states, 2 runs (16 atoms, 100 k-points, 1,089-point k-mesh for the density of states): 35 to 39 s each on 16 vCPUs (AMD EPYC).", "Of these, the runs added for the analysis of the shells (methods run: r²SCAN) used 10 vCPU-minutes.", "Of these, the runs added for the analysis of the band edges (methods run: r²SCAN) used 9.3 vCPU-minutes.", "A calculation may also rest on runs that weren't added for it."]}}